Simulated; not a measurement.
{"film": "amorphous SnO₂", "guest": "Pt", "charge": "+4", "method": "Plane-wave PAW DFT in our DFT code, at Γ, in fixed periodic cells with one added atom of the guest. Many starts were proposed by a learned potential, and r²SCAN found every structure here, with a cutoff of 330 eV, coarse grids and a held total spin. Energies are single points at those structures, with a free spin and the program's search for lower electronic states, in r²SCAN, r²SCAN+rVV10 and PBEsol at 570 eV, and in HSE06 and DD-PBE0 at 510 eV. (The cutoffs are smooth, and the program's warnings quote their upper ends, 10% higher.) Another method may prefer another site, spin or path than r²SCAN's. DD-PBE0 is PBE0 with 1/ε∞ of exact exchange, here 0.23. A full shell with a wide gap was tested for a magnetic state only in r²SCAN. There is no spin–orbit coupling, and no thermal or zero-point term. A cell's highest filled and lowest empty Kohn–Sham levels are given where they lie at the guest, shifted for its images, which can put them outside the gap.", "cells": "The film is modelled by 6 periodic cells, with no surface, which were chosen from 8 for a low energy and a wide gap. First the learned potential PET-MAD-S 1.6 quenched them from the melt at a median rate of about 60 K/ps, with springs to keep hot anions from pairing. r²SCAN, in an earlier build of our DFT code, then aged each by keeping whichever of over 100 local disturbances lowered it, and r²SCAN+rVV10 relaxed it to zero stress. This record uses 2 of them.", "check_against_measurements": "This film and charge haven't been checked. In the method's main check, which it missed, singly charged ions' barriers in SiO₂ and As₂Se₃ were about a quarter too low. Six looser comparisons were from 56% too low to 31% too high, and four disputed or doubtful measurements were missed by factors of 2 to 9.", "known_errors": "Cells' barriers scatter by a median 21% of their mean. A missed chain leaves a barrier too high, and a missed site too low. Searched twice as hard from another seed, 11 barriers under 2.8 eV moved by a mean of 7% (37% at worst). Higher ones are usually too high: 11 moved by a mean of 12% (39% at worst), mostly downwards. The RPA, at r²SCAN's structures, differed from 113 full shells' barriers by a mean of 4%, and VASP's r²SCAN from 14 barriers by 1%. In cells four times as large, 9 barriers at charge +1 moved by a mean of 1.4%, and 3 other saddles weren't found again. Real films have rarer and deeper traps, and other defects, than a few small cells do.", "film_alone": {"atoms_in_a_cell": {"O": 70, "Sn": 35}, "density_g_per_cm3": 6.86, "r²SCAN_permittivity_at_Γ_as_a_median_of_three_cells": {"static": 14.66, "optical": 4.26}, "gap_at_Γ_eV": {"r²SCAN": 1.22, "r²SCAN+rVV10": 1.19, "PBEsol": 0.62, "HSE06": 2.26, "DD-PBE0": 2.8}}, "definitions": "A cell's barrier is the highest top on the lowest chain of hops found that takes the guest from its lowest site to a site at least 10 Å away, and counts from the lowest site. The search, in r²SCAN, pulled the guest from the low sites in many directions, ran elastic bands between some of them, converged the saddles that mattered, and relaxed to both sides of each. The other methods were run only at the first site and r²SCAN's one or two highest tops, so they can miss their own highest. It's that atom's own barrier, with no field and no other defect. The charge is the whole cell's, and the barrier has no correction for its images. The film's strain energy is that of its atoms as they stand, with the guest taken away, over the untouched film. Its lasting change compares the last site with the first, each emptied and relaxed. Two of the film's atoms count as bonded up to 0.33 Å over their covalent radii's sum, unless both are Si, Ge, B or P and they share two or more N, O or C neighbours. A bond is listed as broken or made only if their distance also changes by over 0.5 Å, and a metal's contacts with metals, Si or Ge aren't listed.", "this_charge's_mean_energy_over_the_stablest_at_mid-gap_eV": {"r²SCAN": 0.0, "HSE06": 0.0}, "mean_barrier_eV": {"r²SCAN+rVV10": 5.95, "PBEsol": 5.67, "HSE06": 6.18, "DD-PBE0": 6.16}, "methods_spread_percent_of_r²SCAN's": 9, "methods_agree_on_the_cells'_order": true, "rates": {"about": "log₁₀ of the rate a second of such a move, from each method's mean barrier, with an assumed prefactor of 10¹³ a second, no field, and the film and the charge unchanged. An error of 0.2 eV is 1.5 powers of ten at 400 °C.", "100 °C": {"r²SCAN": -67.8, "r²SCAN+rVV10": -67.4, "PBEsol": -63.6, "HSE06": -70.5, "DD-PBE0": -70.2, "r²SCAN's_slowest_and_fastest_cells": [-74.0, -61.5]}, "400 °C": {"r²SCAN": -31.8, "r²SCAN+rVV10": -31.5, "PBEsol": -29.5, "HSE06": -33.3, "DD-PBE0": -33.1, "r²SCAN's_slowest_and_fastest_cells": [-35.2, -28.3]}}, "by_cell": {"cell 1": {"search": "544 pulls and 17 bands met 430 sites and 35 converged saddles, in 28,881 force calls, of which the last 1,481 gained little or nothing.", "barrier_eV": {"r²SCAN": 5.52, "r²SCAN+rVV10": 5.5, "PBEsol": 5.24, "HSE06": 5.6, "DD-PBE0": 5.61}, "r²SCAN": {"lowest_site": {"film's_bonds_changed": {"broken": {"Sn–O": 22}, "made": {"Sn–O": 25}}, "neighbours_Å": "O 1.97, O 1.98, O 2.00, O 2.02, O 2.03, O 2.06", "guest's_Bader_charge_e": 1.65, "cell's_moment_μB": 0, "highest_filled_level": {"over_the_film's_valence_edge_eV": -0.57, "share_on_the_guest": 0.3}, "film's_strain_energy_eV": 6.67, "atoms_within_3.6_Å_of_the_guest_xyz": "O 0.34 1.94 -0.05; O -1.42 0.29 1.36; O 1.34 0.12 -1.47; O -0.39 -1.92 0.49; O 1.40 -0.23 1.45; O -1.26 0.21 -1.63; Sn -1.07 2.47 1.34; Sn 1.40 -2.33 1.77; Sn -0.19 1.30 -2.98; Sn -1.77 -1.36 2.50; O 1.98 -2.74 -0.15; Sn 2.67 1.83 -1.14; Sn 2.66 -1.48 -1.61; Sn 0.10 -3.36 -0.94"}, "highest_top": {"distance_from_the_lowest_site_Å": 4.6, "film's_bonds_changed_since_then": {"broken": {"Sn–O": 17}, "made": {"Sn–O": 15}}, "neighbours_Å": "O 1.97, O 1.98, O 2.00, O 2.02, O 2.17, O 2.31, O 2.61", "guest's_Bader_charge_e": 1.47, "cell's_moment_μB": 0, "highest_filled_level": {"over_the_film's_valence_edge_eV": -0.28, "share_on_the_guest": 0.17}, "film's_strain_energy_eV": 8.36, "atoms_within_3.6_Å_of_the_guest_xyz": "O -1.20 0.92 1.26; O -0.83 1.52 -0.96; O 1.79 0.88 -0.13; O -1.55 -1.26 -0.31; O 0.56 -1.41 1.55; O 0.92 -1.82 -1.09; O 0.72 0.19 -2.50; Sn -0.16 0.21 2.77; Sn -0.83 -1.46 -2.31; Sn 2.42 -0.39 -1.61; Sn -3.02 -0.40 0.95; O 0.78 3.01 1.03; O -1.89 -1.30 2.41; O 1.96 0.77 2.69; Sn -0.33 1.92 -2.90; Sn -2.28 2.63 0.50; Sn 2.56 2.19 1.26"}, "hops": [{"top_eV": 2.3, "neighbours_at_the_top_Å": "O 1.95, O 1.97, O 2.00, O 2.04, O 2.06, O 2.59", "next_site_eV": 1.17, "neighbours_there_Å": "O 1.99, O 1.99, O 2.00, O 2.01, O 2.05, O 2.10", "guest_moves_Å": 1.2, "film's_largest_move_Å": 1.4, "lesser_sites_passed": 5}, {"top_eV": 5.08, "neighbours_at_the_top_Å": "O 1.95, O 1.98, O 1.99, O 2.05, O 2.19", "next_site_eV": 1.97, "neighbours_there_Å": "O 1.96, O 1.98, O 1.98, O 1.99, O 2.02, O 2.03", "guest_moves_Å": 3.5, "film's_largest_move_Å": 1.5, "lesser_sites_passed": 6}, {"top_eV": 5.52, "neighbours_at_the_top_Å": "O 1.97, O 1.98, O 2.00, O 2.02, O 2.17, O 2.31, O 2.61", "next_site_eV": 2.4, "neighbours_there_Å": "O 1.93, O 1.96, O 1.98, O 1.99, O 2.00, O 2.00", "guest_moves_Å": 2.0, "film's_largest_move_Å": 2.6, "lesser_sites_passed": 5}, {"top_eV": 4.36, "neighbours_at_the_top_Å": "O 1.92, O 1.95, O 1.99, O 1.99, O 2.12, O 2.42", "next_site_eV": 2.78, "neighbours_there_Å": "O 1.94, O 1.98, O 1.99, O 2.02, O 2.02, O 2.07", "guest_moves_Å": 1.3, "film's_largest_move_Å": 1.4, "lesser_sites_passed": 4}, {"top_eV": 5.17, "neighbours_at_the_top_Å": "O 1.82, O 1.90, O 1.99, O 2.06, O 2.60", "next_site_eV": 3.1, "neighbours_there_Å": "O 1.97, O 2.01, O 2.03, O 2.07, O 2.09, O 2.17", "guest_moves_Å": 2.8, "film's_largest_move_Å": 1.2, "lesser_sites_passed": 3}, {"top_eV": 4.98, "top_is": "the highest point of a pull or a band, as no saddle converged", "neighbours_at_the_top_Å": "O 1.90, O 1.94, O 1.97, O 2.00", "next_site_eV": 2.35, "neighbours_there_Å": "O 1.93, O 1.97, O 2.03, O 2.03, O 2.08, O 2.12", "guest_moves_Å": 2.5, "film's_largest_move_Å": 1.5, "lesser_sites_passed": 1}], "film's_bonds_changed_at_the_end": {"broken": {"Sn–O": 25}, "made": {"Sn–O": 27}}, "lasting_change_in_the_film_eV": -0.41}}, "cell 2": {"search": "242 pulls and 11 bands met 235 sites and 13 converged saddles, in 13,242 force calls, of which the last 5,340 gained little or nothing.", "barrier_eV": {"r²SCAN+rVV10": 6.41, "PBEsol": 6.11, "HSE06": 6.77, "DD-PBE0": 6.72}, "r²SCAN": {"lowest_site": {"film's_bonds_changed": {"broken": {"Sn–O": 11}, "made": {"Sn–O": 12}}, "neighbours_Å": "O 1.92, O 1.96, O 1.98, O 2.00, O 2.03, O 2.10", "guest's_Bader_charge_e": 1.61, "cell's_moment_μB": 0, "highest_filled_level": {"over_the_film's_valence_edge_eV": -0.08, "share_on_the_guest": 0.29}, "film's_strain_energy_eV": 7.45, "atoms_within_3.6_Å_of_the_guest_xyz": "O -1.25 0.22 1.44; O -0.62 1.70 -0.75; O -1.21 -1.20 -1.02; O 1.37 1.14 0.89; O 0.53 -1.67 1.02; O 1.44 0.10 -1.53; Sn 2.91 0.07 -0.10; Sn 0.54 2.93 0.52; Sn -0.65 -1.05 2.77; Sn 0.54 1.76 -2.53; Sn 0.78 -3.21 -0.48; O -1.03 0.61 -3.14; Sn -0.80 -1.36 -3.07; O 0.73 -2.50 -2.34; O 2.68 -2.31 -0.11; O 2.95 -0.55 1.89"}, "highest_top": {"distance_from_the_lowest_site_Å": 4.0, "film's_bonds_changed_since_then": {"broken": {"Sn–O": 18}, "made": {"Sn–O": 15}}, "neighbours_Å": "O 1.92, O 1.94, O 2.00, O 2.05, O 2.17, O 2.54", "guest's_Bader_charge_e": 1.5, "cell's_moment_μB": 0, "film's_strain_energy_eV": 9.55, "atoms_within_3.6_Å_of_the_guest_xyz": "O -1.34 0.99 -0.95; O -0.73 -1.62 0.79; O 0.03 -1.26 -1.55; O 1.79 -0.75 0.69; O 0.71 1.81 0.96; O 1.15 1.17 -1.94; Sn 2.48 -0.22 -1.44; Sn -0.11 2.76 -0.85; Sn 0.61 -2.87 -0.53; O -0.84 0.31 2.97; Sn 2.57 0.83 1.75; O -1.76 2.43 1.20; Sn -1.56 -1.51 2.72; O 2.61 -2.24 -1.02; O 3.44 1.02 -0.10"}, "hops": [{"top_eV": 3.34, "neighbours_at_the_top_Å": "O 1.94, O 1.96, O 2.03, O 2.03, O 2.40, O 2.48, O 2.50", "next_site_eV": 1.66, "neighbours_there_Å": "O 2.01, O 2.01, O 2.02, O 2.03, O 2.04, O 2.09", "guest_moves_Å": 2.5, "film's_largest_move_Å": 2.4, "lesser_sites_passed": 2}, {"neighbours_at_the_top_Å": "O 1.92, O 1.94, O 2.00, O 2.05, O 2.17, O 2.54", "next_site_eV": 3.1, "neighbours_there_Å": "O 1.94, O 1.98, O 2.03, O 2.04, O 2.05, O 2.10", "guest_moves_Å": 2.0, "film's_largest_move_Å": 2.2, "lesser_sites_passed": 4}, {"top_eV": 6.34, "top_is": "the highest point of a pull or a band, as no saddle converged", "neighbours_at_the_top_Å": "O 1.96, O 1.96, O 1.99, O 2.04, O 2.12, O 2.45", "next_site_eV": 3.42, "neighbours_there_Å": "O 1.95, O 1.98, O 1.99, O 2.02, O 2.11, O 2.13", "guest_moves_Å": 1.6, "film's_largest_move_Å": 1.7, "lesser_sites_passed": 2}, {"top_eV": 6.17, "top_is": "the highest point of a pull or a band, as no saddle converged", "neighbours_at_the_top_Å": "O 1.97, O 1.99, O 2.01, O 2.01, O 2.09, O 2.61", "next_site_eV": 2.1, "neighbours_there_Å": "O 1.96, O 1.99, O 1.99, O 1.99, O 2.06, O 2.11", "guest_moves_Å": 2.4, "film's_largest_move_Å": 1.4, "lesser_sites_passed": 3}, {"top_eV": 4.56, "top_is": "the highest point of a pull or a band, as no saddle converged", "neighbours_at_the_top_Å": "O 1.90, O 1.93, O 2.07, O 2.07, O 2.17, O 2.41", "next_site_eV": 2.65, "neighbours_there_Å": "O 1.92, O 1.92, O 2.02, O 2.05, O 2.13", "guest_moves_Å": 2.9, "film's_largest_move_Å": 1.7, "lesser_sites_passed": 3}, {"top_eV": 5.77, "neighbours_at_the_top_Å": "O 1.96, O 1.96, O 2.05, O 2.05, O 2.11, O 2.55", "next_site_eV": 3.36, "neighbours_there_Å": "O 1.83, O 1.92, O 2.06, O 2.12, O 2.18", "guest_moves_Å": 2.8, "film's_largest_move_Å": 2.0, "lesser_sites_passed": 3}], "film's_bonds_changed_at_the_end": {"broken": {"Sn–O": 34}, "made": {"Sn–O": 33}}, "lasting_change_in_the_film_eV": -0.1}}}, "doubts": ["Some of these results are doubtful; see the notes after them."], "notes_on_the_results": {"doubts": ["The search in cell 1 was still finding lower chains or sites near its end."]}, "run_times": ["further relaxations at one charge, in r²SCAN at the searches' cutoff, in our DFT code, 2 runs (106 atoms): 123 to 141 s each on one H100.", "a stretch of the search for hops, in r²SCAN at the searches' cutoff, in our DFT code, 6 runs (106 atoms): 362 to 1,190 s each on one H100.", "searches for saddles and their ends with a learned potential, and not DFT, 4 runs (106 atoms): 803 to 974 s each on one shared H100.", "bands that could complete a lower chain, in r²SCAN at the searches' cutoff, in our DFT code (106 atoms): 53 s on one H100.", "single points in r²SCAN, with the search for lower states, in our DFT code, 8 runs (105 to 106 atoms): 171 to 1,110 s each on 8 vCPUs (AMD EPYC 9755).", "single points in r²SCAN, then r²SCAN+rVV10, then PBEsol, with the search for lower states, in our DFT code, 5 runs (106 atoms): 232 to 393 s each on 8 vCPUs (AMD EPYC 9755).", "single points in HSE06, then DD-PBE0, with the search for lower states, in our DFT code, 5 runs (106 atoms): 29 to 41 s each on one H100.", "relaxations of the film with the guest taken out, in r²SCAN at the searches' cutoff, in our DFT code, 2 runs (105 atoms): 406 to 447 s each on 4 vCPUs (AMD EPYC 9755)."]}